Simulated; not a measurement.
{"series": "The ions of HfCp₃₋ₙ(OMe)ₙ, in the gas", "what_changes": "the number of Cp ligands that OMe replaces, n", "about": "These values are gathered from the members' own records, and the series may have further members that aren't given here. A pair of members is compared in the methods that have both. The methods disagree on it if two put it in opposite orders, each by more than any stated margin, and it's otherwise too close to tell if one is within that margin. Signs are counted likewise. A percentage is null where the mean size is within the margin. Agreement between methods doesn't show that they're right.", "quantities": [{"quantity": "the vertical ionisation energy, in eV", "methods_and_checks": ["Single points in PySCF, in a triple-zeta basis with diffuse functions (quadruple zeta for CCSD(T)), on ωB97X-D3(BJ) structures, with a shared spin–orbit shift and, unless the value is vertical, zero-point energy. A member may never have been made. The check that follows covers only the members that are marked as within it. On 24 measured vertical ionisation energies of transition metals' compounds (d⁰ and d¹⁰ halides and oxides, metallocenes and two carbonyls), ωB97M-V is off by a mean of 0.22 eV (2.3%), which passes the limit of 5% that was set beforehand, as do its trends."], "members": [{"member": "HfCp2(OMe)", "ωB97M-V": 5.46, "PBE0-D3(BJ)": 5.5, "r²SCAN-D4": 5.59, "B2GP-PLYP-D3(BJ)": 5.42}, {"member": "HfCp(OMe)2", "ωB97M-V": 5.72, "PBE0-D3(BJ)": 5.77, "r²SCAN-D4": 5.85, "B2GP-PLYP-D3(BJ)": 5.68}, {"member": "Hf(OMe)3", "ωB97M-V": 6.22, "PBE0-D3(BJ)": 6.28, "r²SCAN-D4": 6.34, "B2GP-PLYP-D3(BJ)": 6.17, "CCSD(T)": 6.2}], "agreement": {"margin": 0.05, "all methods": {"on_each_member's_sign": {"agree": 3, "disagree": 0}, "on_each_pair's_order": {"agree": 3, "disagree": 0}}, "PBE0-D3(BJ) against ωB97M-V": {"on_each_member's_sign": {"agree": 3, "disagree": 0}, "on_each_pair's_order": {"agree": 3, "disagree": 0}, "mean_difference": 0.05, "mean_absolute_difference_as_percent_of_the_mean_size": 0.9, "mean_absolute_difference_in_changes_between_members_as_percent_of_their_mean_size": 2.6}, "r²SCAN-D4 against ωB97M-V": {"on_each_member's_sign": {"agree": 3, "disagree": 0}, "on_each_pair's_order": {"agree": 3, "disagree": 0}, "mean_difference": 0.127, "mean_absolute_difference_as_percent_of_the_mean_size": 2.2, "mean_absolute_difference_in_changes_between_members_as_percent_of_their_mean_size": 1.3}, "B2GP-PLYP-D3(BJ) against ωB97M-V": {"on_each_member's_sign": {"agree": 3, "disagree": 0}, "on_each_pair's_order": {"agree": 3, "disagree": 0}, "mean_difference": -0.0433, "mean_absolute_difference_as_percent_of_the_mean_size": 0.7, "mean_absolute_difference_in_changes_between_members_as_percent_of_their_mean_size": 1.3}}}, {"quantity": "the adiabatic ionisation energy, in eV", "methods_and_checks": ["Single points in PySCF, in a triple-zeta basis with diffuse functions (quadruple zeta for CCSD(T)), on ωB97X-D3(BJ) structures, with a shared spin–orbit shift and, unless the value is vertical, zero-point energy. A member may never have been made. Each ion has the lowest form that any start reached. Other isomers weren't searched for, and may lie lower. The check that follows covers only the members that are marked as within it. On 23 measured adiabatic ionisation energies of transition metals' compounds (small oxides, carbonyls, Cp compounds and three monofluorides), ωB97M-V is off by a mean of 0.22 eV (2.9%), which passes the limit of 5% that was set beforehand, as do its trends."], "members": [{"member": "HfCp2(OMe)", "ωB97M-V": 5.39, "PBE0-D3(BJ)": 5.42, "r²SCAN-D4": 5.52, "B2GP-PLYP-D3(BJ)": 5.36}, {"member": "HfCp(OMe)2", "ωB97M-V": 5.59, "PBE0-D3(BJ)": 5.65, "r²SCAN-D4": 5.72, "B2GP-PLYP-D3(BJ)": 5.57}, {"member": "Hf(OMe)3", "ωB97M-V": 5.93, "PBE0-D3(BJ)": 5.97, "r²SCAN-D4": 5.99, "B2GP-PLYP-D3(BJ)": 5.9, "CCSD(T)": 5.96}], "agreement": {"margin": 0.05, "all methods": {"on_each_member's_sign": {"agree": 3, "disagree": 0}, "on_each_pair's_order": {"agree": 3, "disagree": 0}}, "PBE0-D3(BJ) against ωB97M-V": {"on_each_member's_sign": {"agree": 3, "disagree": 0}, "on_each_pair's_order": {"agree": 3, "disagree": 0}, "mean_difference": 0.0433, "mean_absolute_difference_as_percent_of_the_mean_size": 0.8, "mean_absolute_difference_in_changes_between_members_as_percent_of_their_mean_size": 5.6}, "r²SCAN-D4 against ωB97M-V": {"on_each_member's_sign": {"agree": 3, "disagree": 0}, "on_each_pair's_order": {"agree": 3, "disagree": 0}, "mean_difference": 0.107, "mean_absolute_difference_as_percent_of_the_mean_size": 1.9, "mean_absolute_difference_in_changes_between_members_as_percent_of_their_mean_size": 13.0}, "B2GP-PLYP-D3(BJ) against ωB97M-V": {"on_each_member's_sign": {"agree": 3, "disagree": 0}, "on_each_pair's_order": {"agree": 3, "disagree": 0}, "mean_difference": -0.0267, "mean_absolute_difference_as_percent_of_the_mean_size": 0.5, "mean_absolute_difference_in_changes_between_members_as_percent_of_their_mean_size": 1.9}}}, {"quantity": "the adiabatic electron affinity, in eV", "methods_and_checks": ["Single points in PySCF, in a triple-zeta basis with diffuse functions (quadruple zeta for CCSD(T)), on ωB97X-D3(BJ) structures, with a shared spin–orbit shift and, unless the value is vertical, zero-point energy. A member may never have been made. Each ion has the lowest form that any start reached. Other isomers weren't searched for, and may lie lower. The check that follows covers only the members that are marked as within it. On 36 measured adiabatic electron affinities of transition metals' compounds (mostly oxides and carbonyls, with only two halides), ωB97M-V is off by a mean of 0.20 eV (9.8%), which passes the limit of 12% that was set beforehand, as do its trends."], "members": [{"member": "HfCp2(OMe)", "note": "In ωB97M-V the anion lies above the neutral and a free electron, so it's at best metastable. HfCp2(OMe)⁻ holds its electron so weakly that more diffuse functions might bind it markedly more.", "ωB97M-V": -0.05, "PBE0-D3(BJ)": -0.02, "r²SCAN-D4": 0.03, "B2GP-PLYP-D3(BJ)": 0.08}, {"member": "HfCp(OMe)2", "note": "In ωB97M-V the anion lies above the neutral and a free electron, so it's at best metastable. HfCp(OMe)2⁻ holds its electron so weakly that more diffuse functions might bind it markedly more.", "ωB97M-V": -0.01, "PBE0-D3(BJ)": 0.0, "r²SCAN-D4": -0.01, "B2GP-PLYP-D3(BJ)": 0.11}, {"member": "Hf(OMe)3", "ωB97M-V": 0.34, "PBE0-D3(BJ)": 0.29, "r²SCAN-D4": 0.22, "B2GP-PLYP-D3(BJ)": 0.37, "CCSD(T)": 0.48}], "agreement": {"margin": 0.05, "all methods": {"on_each_member's_sign": {"agree": 1, "disagree": 0, "too_close_to_tell": 2}, "on_each_pair's_order": {"agree": 2, "disagree": 0, "too_close_to_tell": 1}}, "PBE0-D3(BJ) against ωB97M-V": {"on_each_member's_sign": {"agree": 1, "disagree": 0, "too_close_to_tell": 2}, "on_each_pair's_order": {"agree": 2, "disagree": 0, "too_close_to_tell": 1}, "mean_difference": -0.00333, "mean_absolute_difference_as_percent_of_the_mean_size": 22.5, "mean_absolute_difference_in_changes_between_members_as_percent_of_their_mean_size": 20.5}, "r²SCAN-D4 against ωB97M-V": {"on_each_member's_sign": {"agree": 1, "disagree": 0, "too_close_to_tell": 2}, "on_each_pair's_order": {"agree": 2, "disagree": 0, "too_close_to_tell": 1}, "mean_difference": -0.0133, "mean_absolute_difference_as_percent_of_the_mean_size": 50.0, "mean_absolute_difference_in_changes_between_members_as_percent_of_their_mean_size": 51.3}, "B2GP-PLYP-D3(BJ) against ωB97M-V": {"on_each_member's_sign": {"agree": 1, "disagree": 0, "too_close_to_tell": 2}, "on_each_pair's_order": {"agree": 2, "disagree": 0, "too_close_to_tell": 1}, "mean_difference": 0.0933, "mean_absolute_difference_as_percent_of_the_mean_size": 70.0, "mean_absolute_difference_in_changes_between_members_as_percent_of_their_mean_size": 25.6}}}, {"quantity": "the peak of the total cross section for ionisation by electrons, in Å²", "methods_and_checks": ["The binary-encounter-Bethe (BEB) model, on PySCF's Hartree–Fock orbitals with its threshold moved to DFT's ionisation energy, or on G₀W₀'s levels from ωB97X-D3(BJ). Both have core potentials beyond Ne. On 1 measured peak cross section of a transition metal's compound, BEB on Hartree–Fock's levels is off by 0.30 Å² (2.0%), but that is too few to judge."], "members": [{"member": "HfCp2(OMe)", "BEB on Hartree–Fock's levels": 30.7, "BEB on G₀W₀'s levels": 35.2}, {"member": "HfCp(OMe)2", "BEB on Hartree–Fock's levels": 23.9, "BEB on G₀W₀'s levels": 27.4}, {"member": "Hf(OMe)3", "BEB on Hartree–Fock's levels": 17.3, "BEB on G₀W₀'s levels": 20.0}], "agreement": {"BEB on G₀W₀'s levels against BEB on Hartree–Fock's levels": {"on_each_member's_sign": {"agree": 3, "disagree": 0}, "on_each_pair's_order": {"agree": 3, "disagree": 0}, "mean_difference": 3.57, "mean_absolute_difference_as_percent_of_the_mean_size": 14.9, "mean_absolute_difference_in_changes_between_members_as_percent_of_their_mean_size": 13.4}}}, {"quantity": "the mean static electronic polarisability, in Å³", "methods_and_checks": ["ωB97M-V without its VV10 term, in PySCF, with all electrons in x2c-TZVPPall and diffuse functions. The polarisability is the electronic part alone, from the dipole in small static fields. The check that follows covers only the members that are marked as within it. On 16 measured polarisabilities (of hydrides, halides, three metallocenes and OsO4), ωB97M-V is off by a mean of 0.31 Å³ (3.6%), which passes the limit of 6% that was set beforehand, as do its trends."], "members": [{"member": "HfCp2(OMe)", "ωB97M-V": 23.7}, {"member": "HfCp(OMe)2", "ωB97M-V": 20.0}, {"member": "Hf(OMe)3", "ωB97M-V": 16.1}]}]}